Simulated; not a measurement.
{"formula": "InAlS2", "space_group": "C2/m", "property": "spin–orbit splittings at the band edges", "method": {"name": "r²SCAN with spin–orbit coupling", "program": "dft", "known_error": "In our tests on 11 semiconductors with no atom heavier than tellurium, r²SCAN's split-off energies were typically 5% under the measured ones (in Carrier and Wei, arXiv:cond-mat/0403409), while its gaps are usually too narrow, and its spin splittings have had only one test against measurement (Sakano et al., arXiv:1205.3005)."}, "notes": ["The bands, and so the gap, were made self-consistent with spin–orbit coupling, with no atom moved.", "The crystal has an inversion, which with time reversal keeps every level twofold, so no band's spins are split.", "Coordinates of k are in the reciprocal axes of the conventional cell.", "The remaining notes are on the crystal's structure and ground state.", "The gap in r²SCAN+rVV10 is typically 20 to 30% too narrow, by our tests."], "values": {"r²SCAN_gap_without_the_coupling_eV": 1.72, "r²SCAN_gap_with_the_coupling_eV": 1.71, "valence_top_at": "near k = (0.98, 0.19, −0.49)", "conduction_bottom_at": "zone-boundary point k = (1, 0, 0)", "valence_spin_splitting_meV": 0, "valence_spin_splitting_coefficient_α_eV_Å": 0, "conduction_spin_splitting_meV": 0, "conduction_spin_splitting_coefficient_α_eV_Å": 0}, "structure": {"cell": {"a": 11.01, "b": 5.777, "c": 6.821, "beta": 113.09}, "sites": [["In", "4i", 0.1663, 0, 0.6251], ["Al", "4g", 0, 0.2507, 0], ["S", "4i", 0.1674, 0, 0.0483], ["S", "4i", 0.4498, 0, 0.7256]], "relaxed_in": "r²SCAN+rVV10", "starting_structure": "a calculated one from the Alexandria database"}, "ground_state": {"method": "r²SCAN+rVV10", "program": "dft", "energy_above_hull_meV_per_atom": 115, "magnetic_order": "none"}, "notes_on_the_results": {"notes": ["Without the coupling, neither edge is a threefold level that lies clear of the other bands, so no split-off energy is given.", "The remaining notes are on the crystal's structure and ground state.", "The crystal's relaxation began in space group C2 with 8 atoms in the primitive cell, and ended within 0.03 Å of the higher symmetry of space group C2/m.", "The crystal lies 115 meV per atom above another structure of this formula, one from OQMD in space group I4/mcm."]}, "run_times": {"this_property": ["r²SCAN single point, 2 runs (8 atoms): 13 s (48 k-points) and 27 s (196 k-points) on 4 vCPUs (Intel Xeon).", "r²SCAN single point with band energies, 3 runs (8 atoms, 48 k-points): from 13 s (bands at 17 k-points) to 32 s (bands at 104 k-points) on 4 vCPUs (Intel Xeon), summing to 68 s.", "r²SCAN+SOC single point with band energies (8 atoms, 48 k-points, with a search for the band edges over many further k-points): 12 s on 16 vCPUs (Intel Xeon).", "Together these used 10 vCPU-minutes."]}}